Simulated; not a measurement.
{"series": "AlN with n Ca on cation sites and n Si on cation sites, in a cell of 48 formula units, as a film at -2% strain", "what_changes": "the number n", "about": "These values are gathered from the members' own records, and the series may have further members that aren't given here. A pair of members is compared in the methods that have both. The methods disagree on it if two put it in opposite orders, each by more than any stated margin, and it's otherwise too close to tell if one is within that margin. Signs are counted likewise. A percentage is null where the mean size is within the margin. Agreement between methods doesn't show that they're right.", "quantities": [{"quantity": "the wurtzite phase's gap, in eV", "methods_and_checks": ["DFT, from structures that the learned potential PET-MAD proposed. Each semilocal functional has its own relaxations, and any other method is a single point on those of r²SCAN+rVV10. A film is a bulk cell, strained from its own composition's stress-free wurtzite phase. The gap counts a defect's level. The nearest checks against measurements follow. The HSE06 gap, against AlScN, AlBN, AlYN and ZnMgO films: 12% off on 13 values (mark 10%); the changes are 39% off; 7 of 8 go the right way. This missed our marks."], "members": [{"member": "n = 0 (Al48N48)", "r²SCAN+rVV10": 5.27, "r²SCAN": 5.27, "PBEsol": 4.45, "LDA": 4.77, "HSE06": 6.02, "G₀W₀@r²SCAN": 6.83}, {"member": "n = 4 (Al40Ca4Si4N48)", "r²SCAN+rVV10": 3.74, "r²SCAN": 3.75, "PBEsol": 3.09, "LDA": 3.31, "HSE06": 4.54}, {"member": "n = 8 (Al32Ca8Si8N48)", "r²SCAN+rVV10": 3.05, "r²SCAN": 3.06, "PBEsol": 2.49, "LDA": 2.7, "HSE06": 3.82}], "agreement": {"margin": 0.03, "all methods": {"on_each_member's_sign": {"agree": 3, "disagree": 0}, "on_each_pair's_order": {"agree": 3, "disagree": 0}}, "r²SCAN against r²SCAN+rVV10": {"on_each_member's_sign": {"agree": 3, "disagree": 0}, "on_each_pair's_order": {"agree": 3, "disagree": 0}, "mean_difference": 0.00667, "mean_absolute_difference_as_percent_of_the_mean_size": 0.2, "mean_absolute_difference_in_changes_between_members_as_percent_of_their_mean_size": 0.5}, "PBEsol against r²SCAN+rVV10": {"on_each_member's_sign": {"agree": 3, "disagree": 0}, "on_each_pair's_order": {"agree": 3, "disagree": 0}, "mean_difference": -0.677, "mean_absolute_difference_as_percent_of_the_mean_size": 16.8, "mean_absolute_difference_in_changes_between_members_as_percent_of_their_mean_size": 11.7}, "LDA against r²SCAN+rVV10": {"on_each_member's_sign": {"agree": 3, "disagree": 0}, "on_each_pair's_order": {"agree": 3, "disagree": 0}, "mean_difference": -0.427, "mean_absolute_difference_as_percent_of_the_mean_size": 10.6, "mean_absolute_difference_in_changes_between_members_as_percent_of_their_mean_size": 6.8}, "HSE06 against r²SCAN+rVV10": {"on_each_member's_sign": {"agree": 3, "disagree": 0}, "on_each_pair's_order": {"agree": 3, "disagree": 0}, "mean_difference": 0.773, "mean_absolute_difference_as_percent_of_the_mean_size": 19.2, "mean_absolute_difference_in_changes_between_members_as_percent_of_their_mean_size": 2.3}}}, {"quantity": "the barrier to uniform reversal by the layered hexagonal structure, in meV per formula unit", "methods_and_checks": ["DFT, from structures that the learned potential PET-MAD proposed. Each semilocal functional has its own relaxations, and any other method is a single point on those of r²SCAN+rVV10. A film is a bulk cell, strained from its own composition's stress-free wurtzite phase. A barrier is its top over the starting state, so it leaves out the larger climb from any lower structure on the way. Barriers have no measured values. The nearest checks against measurements follow, for r²SCAN+rVV10. The steepest slope of a uniform reversal's energy against its polarisation, in stress-free cells, against alloy films' coercive fields: 4.0 times as large on 9 values (mark 50%). This missed our marks. In clamped AlScN it's 6 times. Films switch by nuclei and moving walls. That slope's relative changes, against those of coercive fields: the changes are 39% off; 12 of 14 go the right way. This met our marks."], "members": [{"member": "n = 0 (Al48N48)", "r²SCAN+rVV10": 609.6, "r²SCAN": 611.4, "PBEsol": 567.5, "LDA": 583.8, "HSE06": 603.5, "RPA@r²SCAN": 605.1}, {"member": "n = 4 (Al40Ca4Si4N48)", "r²SCAN+rVV10": 630.7, "r²SCAN": 629.9, "PBEsol": 582.6, "LDA": 597.6, "HSE06": 625.9}, {"member": "n = 8 (Al32Ca8Si8N48)", "r²SCAN+rVV10": 585.6, "r²SCAN": 581.2, "PBEsol": 547.1, "LDA": 562.0, "HSE06": 585.1}], "agreement": {"margin": 2.0, "all methods": {"on_each_member's_sign": {"agree": 3, "disagree": 0}, "on_each_pair's_order": {"agree": 3, "disagree": 0}}, "r²SCAN against r²SCAN+rVV10": {"on_each_member's_sign": {"agree": 3, "disagree": 0}, "on_each_pair's_order": {"agree": 3, "disagree": 0}, "mean_difference": -1.13, "mean_absolute_difference_as_percent_of_the_mean_size": 0.4, "mean_absolute_difference_in_changes_between_members_as_percent_of_their_mean_size": 13.7}, "PBEsol against r²SCAN+rVV10": {"on_each_member's_sign": {"agree": 3, "disagree": 0}, "on_each_pair's_order": {"agree": 3, "disagree": 0}, "mean_difference": -42.9, "mean_absolute_difference_as_percent_of_the_mean_size": 7.0, "mean_absolute_difference_in_changes_between_members_as_percent_of_their_mean_size": 21.3}, "LDA against r²SCAN+rVV10": {"on_each_member's_sign": {"agree": 3, "disagree": 0}, "on_each_pair's_order": {"agree": 3, "disagree": 0}, "mean_difference": -27.5, "mean_absolute_difference_as_percent_of_the_mean_size": 4.5, "mean_absolute_difference_in_changes_between_members_as_percent_of_their_mean_size": 21.1}, "HSE06 against r²SCAN+rVV10": {"on_each_member's_sign": {"agree": 3, "disagree": 0}, "on_each_pair's_order": {"agree": 3, "disagree": 0}, "mean_difference": -3.8, "mean_absolute_difference_as_percent_of_the_mean_size": 0.6, "mean_absolute_difference_in_changes_between_members_as_percent_of_their_mean_size": 12.4}}}, {"quantity": "the barrier on the lowest free path found, in meV per formula unit", "methods_and_checks": ["DFT, from structures that the learned potential PET-MAD proposed. Each semilocal functional has its own relaxations, and any other method is a single point on those of r²SCAN+rVV10. A film is a bulk cell, strained from its own composition's stress-free wurtzite phase. A barrier is its top over the starting state, so it leaves out the larger climb from any lower structure on the way. On a free path the rows of atoms needn't reverse in step, so its barrier depends on the cell's size. The main method is r²SCAN+rVV10. The other methods have only the saddle that is highest in the main one. Barriers have no measured values. The nearest checks against measurements follow, for r²SCAN+rVV10. The steepest slope of a uniform reversal's energy against its polarisation, in stress-free cells, against alloy films' coercive fields: 4.0 times as large on 9 values (mark 50%). This missed our marks. In clamped AlScN it's 6 times. Films switch by nuclei and moving walls. That slope's relative changes, against those of coercive fields: the changes are 39% off; 12 of 14 go the right way. This met our marks."], "members": [{"member": "n = 0 (Al48N48)", "r²SCAN+rVV10": 106.1, "r²SCAN": 101.7, "PBEsol": 104.1, "LDA": 108.2, "HSE06": 102.7}, {"member": "n = 4 (Al40Ca4Si4N48)", "r²SCAN+rVV10": 88.1, "r²SCAN": 86.8, "PBEsol": 84.0, "LDA": 85.7, "HSE06": 88.2}, {"member": "n = 8 (Al32Ca8Si8N48)", "r²SCAN+rVV10": 67.0, "r²SCAN": 63.4, "PBEsol": 66.5, "LDA": 69.6, "HSE06": 64.2}], "agreement": {"margin": 2.0, "all methods": {"on_each_member's_sign": {"agree": 3, "disagree": 0}, "on_each_pair's_order": {"agree": 3, "disagree": 0}}, "r²SCAN against r²SCAN+rVV10": {"on_each_member's_sign": {"agree": 3, "disagree": 0}, "on_each_pair's_order": {"agree": 3, "disagree": 0}, "mean_difference": -3.1, "mean_absolute_difference_as_percent_of_the_mean_size": 3.6, "mean_absolute_difference_in_changes_between_members_as_percent_of_their_mean_size": 7.9}, "PBEsol against r²SCAN+rVV10": {"on_each_member's_sign": {"agree": 3, "disagree": 0}, "on_each_pair's_order": {"agree": 3, "disagree": 0}, "mean_difference": -2.2, "mean_absolute_difference_as_percent_of_the_mean_size": 2.5, "mean_absolute_difference_in_changes_between_members_as_percent_of_their_mean_size": 9.2}, "LDA against r²SCAN+rVV10": {"on_each_member's_sign": {"agree": 3, "disagree": 0}, "on_each_pair's_order": {"agree": 3, "disagree": 0}, "mean_difference": 0.767, "mean_absolute_difference_as_percent_of_the_mean_size": 2.7, "mean_absolute_difference_in_changes_between_members_as_percent_of_their_mean_size": 12.8}, "HSE06 against r²SCAN+rVV10": {"on_each_member's_sign": {"agree": 3, "disagree": 0}, "on_each_pair's_order": {"agree": 3, "disagree": 0}, "mean_difference": -2.03, "mean_absolute_difference_as_percent_of_the_mean_size": 2.4, "mean_absolute_difference_in_changes_between_members_as_percent_of_their_mean_size": 9.0}}}, {"quantity": "the polarisation that reverses by the layered hexagonal structure, in μC/cm²", "methods_and_checks": ["DFT, from structures that the learned potential PET-MAD proposed. Each semilocal functional has its own relaxations, and any other method is a single point on those of r²SCAN+rVV10. A film is a bulk cell, strained from its own composition's stress-free wurtzite phase. The nearest checks against measurements follow, for r²SCAN+rVV10. The polarisation, against the remanent one of AlScN, AlBN, AlYN, AlGdN, GaScN and ZnMgO films: 7% off on 15 values (mark 10%); the changes are 37% off; 6 of 6 go the right way. This met our marks."], "members": [{"member": "n = 0 (Al48N48)", "r²SCAN+rVV10": 144.7, "r²SCAN": 144.4, "PBEsol": 143.8, "LDA": 146.3}, {"member": "n = 4 (Al40Ca4Si4N48)", "r²SCAN+rVV10": 142.3, "r²SCAN": 141.9, "PBEsol": 141.4, "LDA": 143.8}, {"member": "n = 8 (Al32Ca8Si8N48)", "r²SCAN+rVV10": 136.7, "r²SCAN": 136.1, "PBEsol": 136.1, "LDA": 138.5}], "agreement": {"margin": 0.3, "all methods": {"on_each_member's_sign": {"agree": 3, "disagree": 0}, "on_each_pair's_order": {"agree": 3, "disagree": 0}}, "r²SCAN against r²SCAN+rVV10": {"on_each_member's_sign": {"agree": 3, "disagree": 0}, "on_each_pair's_order": {"agree": 3, "disagree": 0}, "mean_difference": -0.433, "mean_absolute_difference_as_percent_of_the_mean_size": 0.3, "mean_absolute_difference_in_changes_between_members_as_percent_of_their_mean_size": 3.8}, "PBEsol against r²SCAN+rVV10": {"on_each_member's_sign": {"agree": 3, "disagree": 0}, "on_each_pair's_order": {"agree": 3, "disagree": 0}, "mean_difference": -0.8, "mean_absolute_difference_as_percent_of_the_mean_size": 0.6, "mean_absolute_difference_in_changes_between_members_as_percent_of_their_mean_size": 3.8}, "LDA against r²SCAN+rVV10": {"on_each_member's_sign": {"agree": 3, "disagree": 0}, "on_each_pair's_order": {"agree": 3, "disagree": 0}, "mean_difference": 1.63, "mean_absolute_difference_as_percent_of_the_mean_size": 1.2, "mean_absolute_difference_in_changes_between_members_as_percent_of_their_mean_size": 3.8}}}]}